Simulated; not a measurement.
{"formula": "CuIn", "space_group": "Cmcm", "property": "electric field gradients and quadrupole couplings", "method": {"name": "r²SCAN", "program": "dft", "known_error": "In our tests on 74 crystals, 83 quadrupole couplings of various elements lay typically 10% from the measured ones, and within 25% four times in five, though small ones can be far off."}, "notes": ["The gradients are for atoms at rest. Vzz is the tensor's principal value of largest size. A coupling is the size of eQVzz/h, for the isotope's tabulated quadrupole moment Q (Stone, IAEA, INDC(NDS)-0833, 2021).", "Spin–orbit coupling is left out, which can move the gradients at and beside In. In our tests it moved some heavy elements' by next to nothing, and Bi's in Bi₂Se₃ by over half."], "caution": "Some of these results are doubtful; see the notes after them.", "values": {"sites": {"Cu": {"Vzz_1e21_V_per_m2": 3.47, "asymmetry": 0.15, "Vzz_axis": "along a", "isotope": "63Cu", "quadrupole_coupling_size_MHz": 18.5, "highest_NQR_line_MHz": 9.26}, "In": {"Vzz_1e21_V_per_m2": -5.16, "asymmetry": 0.52, "isotope": "115In", "quadrupole_coupling_size_MHz": 96.3, "highest_NQR_line_MHz": 15.7}}}, "structure": {"cell": {"a": 3.419, "b": 9.811, "c": 4.161}, "sites": [["Cu", "4c", 0, 0.0725, 0.25], ["In", "4c", 0, 0.3493, 0.25]], "relaxed_in": "r²SCAN", "starting_structure": "a calculated one from the Alexandria database"}, "ground_state": {"method": "r²SCAN", "program": "dft", "energy_above_hull_meV_per_atom": 80, "magnetic_order": "none"}, "notes_on_the_results": {"notes": ["By Löwdin's projections, Cu's d orbitals hold 9.75 electrons, and dxy + dx²−y² − (dxz + dyz)/2 − dz² is −0.02, with z along the axis of Vzz. These counts move charge from anions to cations, so they compare only between sites with like neighbours, and to about 0.03 electron. A positive imbalance makes Vzz more positive, but uneven p orbitals, which aren't counted, often outweigh it.", "At In, a coarser mesh of k-points may change the gradient by up to a quarter, or by 0.04 × 10²¹ V/m² where it is small.", "The remaining notes are on the crystal's structure and ground state.", "Another structure of this formula, one from Alexandria in space group P6/mmm, lies 80 meV per atom below the crystal."]}, "run_times": {"this_property": ["r²SCAN single point with electric field gradients, 2 runs (4 atoms): 20 s (5,832 k-points) and 52 s (14,592 k-points) on 16 vCPUs (Intel Xeon).", "r²SCAN single point (4 atoms, 2,940 k-points): 46 s on 4 vCPUs (Intel Xeon).", "Together these used 22 vCPU-minutes."]}}